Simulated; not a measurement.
{"formula": "TlUTe2Cl", "space_group": "P2_1/m", "property": "band gap", "method": {"name": "HSE06, without phonons or spin–orbit coupling", "program": "dft", "known_error": "We have no test on such magnets, and in our tests on four magnetic dioxides of actinides HSE06 missed the measured gap by 0.3 eV on average."}, "notes": ["Spin–orbit coupling, which is left out, may narrow this gap.", "In our tests on 202 insulators with thallium, it took 0.15 eV off the gap in the median, and up to 1.0.", "HSE06 with spin–orbit coupling isn't set up here for magnets.", "Coordinates of k are in the reciprocal axes of the conventional cell.", "The remaining notes are on the crystal's structure and ground state.", "A partly filled 5f shell has several states in r²SCAN, and a calculation can end in one that is up to 0.1 eV per atom above the lowest, with another gap and another ranking of the magnetic orders.", "The ground state's moments on uranium are the spins alone, without the orbital moments that spin–orbit coupling brings. The real moments on uranium, and their order, may be quite different, or they may vanish.", "r²SCAN puts the filled 5f levels of uranium too high and the empty ones too low, so the real gap may be much wider than r²SCAN's.", "r²SCAN+rVV10 can choose the wrong magnetic order, or give one to a crystal that really has none."], "caution": "The crystal's structure or ground state is in some doubt; see the notes after the results.", "structure": {"cell": {"a": 9.025, "b": 4.451, "c": 9.327, "beta": 107.03}, "sites": [["Tl", "2e", 0.2564, 0.25, 0.1915], ["U", "2e", 0.1714, 0.25, 0.6875], ["Te", "2e", 0.8126, 0.25, 0.5419], ["Te", "2e", 0.87, 0.25, 0.1081], ["Cl", "2e", 0.4649, 0.25, 0.8052]], "relaxed_in": "r²SCAN+rVV10", "starting_structure": "a calculated one from the Alexandria database"}, "values": {"band_gap_eV": 1.68, "gap_type": "indirect", "valence_top_at": "zone-boundary point k = (0, 0, 0.5)", "conduction_bottom_at": "zone-boundary point k = (0, 0.5, 0)", "least_direct_gap_eV": 1.81, "least_direct_gap_at": "zone-boundary point k = (0, 0, 0.5)", "band_gap_with_spin_orbit_eV": null}, "ground_state": {"method": "r²SCAN+rVV10", "program": "dft", "energy_above_hull_meV_per_atom": 82, "band_gap_eV": 0.39, "magnetic_order": "antiferromagnetic"}, "notes_on_the_results": {"notes": ["The remaining notes are on the crystal's structure and ground state.", "The crystal's relaxation moved far from the starting structure."]}, "run_times": {"this_property": ["HSE06 single point with band energies, 2 runs (10 atoms, 30 k-points, bands at 8 k-points, spin-polarised): 8.5 to 39 min each on 16 vCPUs.", "PBEsol+U single point, 2 runs (10 atoms, 8 k-points, spin-polarised): 39 to 52 s each on 4 vCPUs (Intel Xeon).", "PBEsol+U search for the lowest filling of the orbitals (10 atoms, 8 k-points, spin-polarised, light settings): 3.4 min on 4 vCPUs (Intel Xeon).", "Together these used 13 vCPU-hours."]}}